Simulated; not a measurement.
{"formula": "LaCoGe2", "space_group": "Cmmm", "property": "orbital make-up of the electronic states", "method": {"name": "r²SCAN, with Löwdin's projections of the states", "program": "our DFT code", "known_error": "In our tests on 61 crystals, our DFT code and VASP agreed within 0.05 eV on a centre and 1 point on a share nine times in ten, but another choice of orbitals often changes a share by 10 to 60% of itself, and typically moves a centre by 0.1 eV, or by 0.3 for an early metal's d and 0.7 for a metal's p."}, "notes": ["Our DFT code projects the states on free atoms' orbitals, made orthogonal by Löwdin's method, and our own script averages over energy, so counts and shares are approximate.", "A shell's centre is the mean energy of the middle 80% of its filled states, over all its element's atoms, and its marks are the means around their 10% and 90% points. Its count includes its share of the bonds, so a formally empty shell has one too.", "Energies are from the Fermi level, and states are counted down to −12 eV, or −17 for La 5d, Ge 4s and Ge 4p. A shell may have gaps between its marks, so its centre is a mean and needn't be a level. Weight in a distant band can pull a mark far out, and the centre too.", "Densities of states are of both spins, and are converged to about 5%, except beside narrow peaks and in dips. Those at the Fermi level are averaged over about 0.1 eV, so beside a steep edge they take in its tail.", "The rest of the states lies in shells that aren't named, such as most elements' outer s, or in no orbital, as between the atoms. Most metals' empty p shells aren't projected on, so their neighbours' counts and shares take in part of that weight.", "The d shell of La is wide enough to take in part of the neighbours' states, so its weight in the filled states and at the Fermi level can be too high.", "The f shell of La is empty in the free atom, so its count is mixed in from other states, and its weight in the filled states and at the Fermi level depends much on the projection.", "The remaining notes are on the crystal's structure and ground state.", "r²SCAN puts the magnetic metals Cr, Fe and Co too low in energy beside many of their compounds, so one that has been made can seem unstable, most of all where that element is among its competing phases.", "r²SCAN can give a metal moments that are too large, or that the real one lacks, and can choose the wrong order."], "structure": {"cell": {"a": 4.202, "b": 17.208, "c": 4.297}, "sites": [["La", "4i", 0, 0.3574, 0], ["Co", "4j", 0, 0.0712, 0.5], ["Ge", "2a", 0, 0, 0], ["Ge", "2c", 0.5, 0, 0.5], ["Ge", "4j", 0, 0.2077, 0.5]], "relaxed_in": "r²SCAN", "starting_structure": "a calculated one from the Alexandria database"}, "values": {"filled_shells": {"La 5d": {"electrons_per_atom": 2.2, "centre_eV": -2.68, "lower_mark_eV": -8.5, "upper_mark_eV": -0.5}, "La 4f": {"electrons_per_atom": 0.2, "centre_eV": -1.65, "lower_mark_eV": -5.3, "upper_mark_eV": -0.2}, "Co 3d": {"electrons_per_atom": 7.9, "centre_eV": -1.83, "lower_mark_eV": -3.6, "upper_mark_eV": -0.6}, "Ge 4s": {"electrons_per_atom": 1.4, "centre_eV": -8.82, "lower_mark_eV": -10.7, "upper_mark_eV": -4.8}, "Ge 4p": {"electrons_per_atom": 2.8, "centre_eV": -3.08, "lower_mark_eV": -7.1, "upper_mark_eV": -0.9}}, "states_at_the_fermi_level_per_eV_per_atom": 0.38, "mean_states_per_eV_per_atom_in_ranges_from_the_fermi_level": {"−1.5 to 0 eV": 0.92, "−0.3 to 0 eV": 0.56, "0 to 0.3 eV": 0.37, "0 to 1.5 eV": 0.48}, "shares_at_the_fermi_level_percent": {"Co 3d": 44, "Ge 4p": 26, "La 5d": 20, "La 4f": 4, "Ge 4s": 3, "the rest": 4}, "states_at_the_fermi_level_per_eV_per_atom_of_its_element": {"La 5d": 0.31, "La 4f": 0.062, "Co 3d": 0.67, "Ge 4s": 0.02, "Ge 4p": 0.2}}, "ground_state": {"method": "r²SCAN", "program": "our DFT code", "energy_above_hull_meV_per_atom": 25, "magnetic_order": "antiferromagnetic"}, "notes_on_the_results": {"notes": ["Within 1.5 eV of the Fermi level the density of states, per eV and atom and averaged over about 0.1 eV, is highest (1.78) at −1.45 eV. It stays above half of that from −1.73 to −1.07 eV, which reaches beyond those 1.5 eV. Within 1.5 eV of the Fermi level it is lowest (0.34) at +0.05 eV.", "The remaining notes are on the crystal's structure and ground state.", "The crystal lies 25 meV per atom above another structure of this formula, one from the Materials Project in space group Cmcm."]}, "run_times": {"this_property": ["Our DFT code, r²SCAN single point with density of states (16 atoms, 144 k-points, 968-point k-mesh for the density of states, spin-polarised): 2.9 min on 16 vCPUs (AMD EPYC)."]}}